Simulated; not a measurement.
{"material": "amorphous Sr₀.₈Ca₀.₂O₁ on 4H-SiC", "family": "amorphous insulators on GaN and silicon carbide", "design": {"channel": "4H-SiC", "host": "Sr", "guest": "Ca", "share": 0.2, "nitrogen": 0}, "what": "one periodic stack of partly crystallised Sr₀.₈Ca₀.₂O₁ and 4H-SiC(0001), with two interfaces", "formula": "Ca10Sr40C120H24O62Si120", "method": "Quenched from the melt with the learned potential PET-MAD, and partly relaxed in r²SCAN with the channel's inner planes held. The barriers use this stack's line-up, HSE06 edges for the channel, and dielectric-dependent PBE0 edges for the vibrating glass. The channel is two mirrored halves, whose backs are capped with hydrogen and face each other across a gap.", "check_against_measurements": {"summary": "Barriers for holes were compared with 18 photoemission values from three groups, mostly of simple oxides on GaN. A change of insulator within one group's values was 0.63 eV off, against 1.03 eV for predicting no change, but among the metal oxides alone it was hardly better than predicting no change. Barriers for electrons failed the same check (1.6 eV off, no better than no change), and oxynitrides, the interface's own dipole and the other properties are unchecked.", "properties": {"barrier for holes": {"bar": "missed, with an error in a change of 0.63 eV, where 0.5 was allowed and predicting no change gives 1.03", "least_change_taken_as_resolved": "0.65 eV"}}, "failed": {"barrier for electrons": "an error in a change of 1.63 eV, against a bar of 0.50 and 1.60 for predicting no change"}}, "known_limit": "Against 12 measured cases on GaN and SiC, ten of this method's conduction edges were within about 0.8 eV, as often high as low. MgO's was about 3 eV too low, and that of an oxide of Al and Ti 1.5 eV too high. So a change in the barrier for electrons between insulators was no better than predicting none.", "caveats": ["By our own rule, a cell is partly crystallised if its cations' strongest Bragg peak is over half a perfect crystal's. Glassy ones have 0.15 to 0.4 of it, and some lie between.", "The hybrid's gaps of these glasses can miss those of real films by about 2 eV either way. Silica's is 9.9 eV against a measured 8.9 (Afanas'ev and Stesmans, 2000), and MgO's barriers on GaN are 2.3 eV for holes and 0.1 for electrons, against a measured 1.2 and 2.8 (Supardan and colleagues, 2019)."], "quench_ps": 13.8, "partly_crystallised": true, "strongest_bragg_peak_of_the_cations": 0.503, "barriers_ev": {"electrons": -0.766, "holes": 1.881}, "r2scan_gap_at_one_k_point_ev": 0.103, "largest_force_left_ev_angstrom": 0.189, "structure_from_learned_potential": {"lattice_angstrom": [[9.228, 5.328, 0.0], [-9.228, 5.328, 0.0], [0.0, 0.0, 55.188]], "sites_fractional": [["Si", 0.998, 0.4967, 0.4969], ["Si", 0.1572, 0.828, 0.4986], ["Si", 1.0, 0.9989, 0.5002], ["Si", 0.1707, 0.3318, 0.4982], ["Si", 0.3307, 0.6706, 0.4974], ["Si", 0.338, 0.1692, 0.4984], ["Si", 0.5007, 0.5025, 0.4874], ["Si", 0.6642, 0.8356, 0.4995], ["Si", 0.497, 0.999, 0.4988], ["Si", 0.67, 0.3348, 0.4852], ["Si", 0.8241, 0.6582, 0.4988], ["Si", 0.8361, 0.169, 0.4981], ["C", 0.1633, 0.665, 0.4853], ["C", 0.3303, 0.9986, 0.4867], ["C", 0.1692, 0.1656, 0.4864], ["C", 0.3326, 0.5011, 0.485], ["C", 0.4997, 0.8353, 0.4859], ["C", 0.5006, 0.3341, 0.4835], ["C", 0.667, 0.6701, 0.4852], ["C", 0.8326, 1.0, 0.4869], ["C", 0.6655, 0.165, 0.485], ["C", 0.8353, 0.5025, 0.4837], ["C", 0.9915, 0.8283, 0.4866], ["C", 0.0033, 0.3326, 0.4856], ["Si", 0.1665, 0.667, 0.4514], ["Si", 0.3314, 0.9985, 0.4521], ["Si", 0.1658, 0.1649, 0.452], ["Si", 0.3318, 0.5004, 0.4503], ["Si", 0.4998, 0.8343, 0.4518], ["Si", 0.4984, 0.3322, 0.4489], ["Si", 0.6685, 0.6697, 0.4505], ["Si", 0.8337, 0.0001, 0.4523], ["Si", 0.6665, 0.1642, 0.4502], ["Si", 0.836, 0.5027, 0.4498], ["Si", 0.9985, 0.8329, 0.4522], ["Si", 0.0011, 0.3325, 0.4515], ["C", 0.1667, 0.5, 0.4396], ["C", 0.3333, 0.8333, 0.4396], ["C", 0.1667, 1.0, 0.4396], ["C", 0.3333, 0.3333, 0.4396], ["C", 0.5, 0.6667, 0.4396], ["C", 0.5, 0.1667, 0.4396], ["C", 0.6667, 0.5, 0.4396], ["C", 0.8333, 0.8333, 0.4396], ["C", 0.6667, 1.0, 0.4396], ["C", 0.8333, 0.3333, 0.4396], ["C", 0.0, 0.6667, 0.4396], ["C", 0.0, 0.1667, 0.4396], ["Si", 0.1667, 0.5, 0.4053], ["Si", 0.3333, 0.8333, 0.4053], ["Si", 0.1667, 1.0, 0.4053], ["Si", 0.3333, 0.3333, 0.4053], ["Si", 0.5, 0.6667, 0.4053], ["Si", 0.5, 0.1667, 0.4053], ["Si", 0.6667, 0.5, 0.4053], ["Si", 0.8333, 0.8333, 0.4053], ["Si", 0.6667, 1.0, 0.4053], ["Si", 0.8333, 0.3333, 0.4053], ["Si", 0.0, 0.6667, 0.4053], ["Si", 0.0, 0.1667, 0.4053], ["C", 0.1667, 0.6667, 0.3939], ["C", 0.3333, 0.0, 0.3939], ["C", 0.1667, 0.1667, 0.3939], ["C", 0.3333, 0.5, 0.3939], ["C", 0.5, 0.8333, 0.3939], ["C", 0.5, 0.3333, 0.3939], ["C", 0.6667, 0.6667, 0.3939], ["C", 0.8333, 0.0, 0.3939], ["C", 0.6667, 0.1667, 0.3939], ["C", 0.8333, 0.5, 0.3939], ["C", 0.0, 0.8333, 0.3939], ["C", 0.0, 0.3333, 0.3939], ["Si", 0.1667, 0.6667, 0.3597], ["Si", 0.3333, 0.0, 0.3597], ["Si", 0.1667, 0.1667, 0.3597], ["Si", 0.3333, 0.5, 0.3597], ["Si", 0.5, 0.8333, 0.3597], ["Si", 0.5, 0.3333, 0.3597], ["Si", 0.6667, 0.6667, 0.3597], ["Si", 0.8333, 0.0, 0.3597], ["Si", 0.6667, 0.1667, 0.3597], ["Si", 0.8333, 0.5, 0.3597], ["Si", 0.0, 0.8333, 0.3597], ["Si", 0.0, 0.3333, 0.3597], ["C", 1.0, 0.5, 0.3484], ["C", 0.1667, 0.8333, 0.3484], ["C", 0.0, 0.0, 0.3484], ["C", 0.1667, 0.3333, 0.3484], ["C", 0.3333, 0.6667, 0.3484], ["C", 0.3333, 0.1667, 0.3484], ["C", 0.5, 0.5, 0.3484], ["C", 0.6667, 0.8333, 0.3484], ["C", 0.5, 1.0, 0.3484], ["C", 0.6667, 0.3333, 0.3484], ["C", 0.8333, 0.6667, 0.3484], ["C", 0.8333, 0.1667, 0.3484], ["Si", 1.0, 0.5, 0.3141], ["Si", 0.1667, 0.8333, 0.3141], ["Si", 0.0, 0.0, 0.3141], ["Si", 0.1667, 0.3333, 0.3141], ["Si", 0.3333, 0.6667, 0.3141], ["Si", 0.3333, 0.1667, 0.3141], ["Si", 0.5, 0.5, 0.3141], ["Si", 0.6667, 0.8333, 0.3141], ["Si", 0.5, 1.0, 0.3141], ["Si", 0.6667, 0.3333, 0.3141], ["Si", 0.8333, 0.6667, 0.3141], ["Si", 0.8333, 0.1667, 0.3141], ["C", 0.1667, 0.6667, 0.3026], ["C", 0.3333, 0.0, 0.3026], ["C", 0.1667, 0.1667, 0.3026], ["C", 0.3333, 0.5, 0.3026], ["C", 0.5, 0.8333, 0.3026], ["C", 0.5, 0.3333, 0.3026], ["C", 0.6667, 0.6667, 0.3026], ["C", 0.8333, 0.0, 0.3026], ["C", 0.6667, 0.1667, 0.3026], ["C", 0.8333, 0.5, 0.3026], ["C", 0.0, 0.8333, 0.3026], ["C", 0.0, 0.3333, 0.3026], ["H", 0.1667, 0.6667, 0.2833], ["H", 0.3333, 0.0, 0.2833], ["H", 0.1667, 0.1667, 0.2833], ["H", 0.3333, 0.5, 0.2833], ["H", 0.5, 0.8333, 0.2833], ["H", 0.5, 0.3333, 0.2833], ["H", 0.6667, 0.6667, 0.2833], ["H", 0.8333, 0.0, 0.2833], ["H", 0.6667, 0.1667, 0.2833], ["H", 0.8333, 0.5, 0.2833], ["H", 0.0, 0.8333, 0.2833], ["H", 0.0, 0.3333, 0.2833], ["Si", 0.9994, 0.5029, 0.008], ["Si", 0.164, 0.8379, 0.9982], ["Si", 0.9971, 0.003, 0.9975], ["Si", 0.1705, 0.3389, 0.998], ["Si", 0.3295, 0.666, 0.9983], ["Si", 0.3305, 0.1661, 0.9997], ["Si", 0.5024, 0.4962, 0.9988], ["Si", 0.6611, 0.8265, 0.9985], ["Si", 0.4993, 0.9989, 0.9987], ["Si", 0.6678, 0.3324, 0.9991], ["Si", 0.8344, 0.6725, 0.9994], ["Si", 0.8312, 0.1683, 0.9987], ["C", 0.1664, 0.6708, 0.0114], ["C", 0.3323, 0.9991, 0.011], ["C", 0.1638, 0.1693, 0.0106], ["C", 0.3352, 0.5022, 0.0104], ["C", 0.4964, 0.8313, 0.0106], ["C", 0.5009, 0.331, 0.0114], ["C", 0.6658, 0.6647, 0.0114], ["C", 0.8297, 0.9996, 0.0101], ["C", 0.6658, 0.1663, 0.0111], ["C", 0.8316, 0.5019, 0.0116], ["C", 0.0, 0.8381, 0.0109], ["C", 0.0009, 0.335, 0.0112], ["Si", 0.1681, 0.6689, 0.0461], ["Si", 0.3332, 0.0, 0.045], ["Si", 0.1661, 0.1671, 0.0448], ["Si", 0.3344, 0.5004, 0.0448], ["Si", 0.4997, 0.8328, 0.0449], ["Si", 0.4999, 0.3326, 0.0452], ["Si", 0.6664, 0.6668, 0.0452], ["Si", 0.8323, 0.9993, 0.0446], ["Si", 0.6656, 0.1657, 0.0451], ["Si", 0.8317, 0.5003, 0.0463], ["Si", 0.0003, 0.8355, 0.045], ["Si", 0.0004, 0.3322, 0.046], ["C", 0.1667, 0.5, 0.0569], ["C", 0.3333, 0.8333, 0.0569], ["C", 0.1667, 1.0, 0.0569], ["C", 0.3333, 0.3333, 0.0569], ["C", 0.5, 0.6667, 0.0569], ["C", 0.5, 0.1667, 0.0569], ["C", 0.6667, 0.5, 0.0569], ["C", 0.8333, 0.8333, 0.0569], ["C", 0.6667, 1.0, 0.0569], ["C", 0.8333, 0.3333, 0.0569], ["C", 0.0, 0.6667, 0.0569], ["C", 0.0, 0.1667, 0.0569], ["Si", 0.1667, 0.5, 0.0912], ["Si", 0.3333, 0.8333, 0.0912], ["Si", 0.1667, 1.0, 0.0912], ["Si", 0.3333, 0.3333, 0.0912], ["Si", 0.5, 0.6667, 0.0912], ["Si", 0.5, 0.1667, 0.0912], ["Si", 0.6667, 0.5, 0.0912], ["Si", 0.8333, 0.8333, 0.0912], ["Si", 0.6667, 1.0, 0.0912], ["Si", 0.8333, 0.3333, 0.0912], ["Si", 0.0, 0.6667, 0.0912], ["Si", 0.0, 0.1667, 0.0912], ["C", 0.1667, 0.6667, 0.1027], ["C", 0.3333, 0.0, 0.1027], ["C", 0.1667, 0.1667, 0.1027], ["C", 0.3333, 0.5, 0.1027], ["C", 0.5, 0.8333, 0.1027], ["C", 0.5, 0.3333, 0.1027], ["C", 0.6667, 0.6667, 0.1027], ["C", 0.8333, 0.0, 0.1027], ["C", 0.6667, 0.1667, 0.1027], ["C", 0.8333, 0.5, 0.1027], ["C", 0.0, 0.8333, 0.1027], ["C", 0.0, 0.3333, 0.1027], ["Si", 0.1667, 0.6667, 0.1369], ["Si", 0.3333, 0.0, 0.1369], ["Si", 0.1667, 0.1667, 0.1369], ["Si", 0.3333, 0.5, 0.1369], ["Si", 0.5, 0.8333, 0.1369], ["Si", 0.5, 0.3333, 0.1369], ["Si", 0.6667, 0.6667, 0.1369], ["Si", 0.8333, 0.0, 0.1369], ["Si", 0.6667, 0.1667, 0.1369], ["Si", 0.8333, 0.5, 0.1369], ["Si", 0.0, 0.8333, 0.1369], ["Si", 0.0, 0.3333, 0.1369], ["C", 1.0, 0.5, 0.1482], ["C", 0.1667, 0.8333, 0.1482], ["C", 0.0, 0.0, 0.1482], ["C", 0.1667, 0.3333, 0.1482], ["C", 0.3333, 0.6667, 0.1482], ["C", 0.3333, 0.1667, 0.1482], ["C", 0.5, 0.5, 0.1482], ["C", 0.6667, 0.8333, 0.1482], ["C", 0.5, 1.0, 0.1482], ["C", 0.6667, 0.3333, 0.1482], ["C", 0.8333, 0.6667, 0.1482], ["C", 0.8333, 0.1667, 0.1482], ["Si", 1.0, 0.5, 0.1825], ["Si", 0.1667, 0.8333, 0.1825], ["Si", 0.0, 0.0, 0.1825], ["Si", 0.1667, 0.3333, 0.1825], ["Si", 0.3333, 0.6667, 0.1825], ["Si", 0.3333, 0.1667, 0.1825], ["Si", 0.5, 0.5, 0.1825], ["Si", 0.6667, 0.8333, 0.1825], ["Si", 0.5, 1.0, 0.1825], ["Si", 0.6667, 0.3333, 0.1825], ["Si", 0.8333, 0.6667, 0.1825], ["Si", 0.8333, 0.1667, 0.1825], ["C", 0.1667, 0.6667, 0.1939], ["C", 0.3333, 0.0, 0.1939], ["C", 0.1667, 0.1667, 0.1939], ["C", 0.3333, 0.5, 0.1939], ["C", 0.5, 0.8333, 0.1939], ["C", 0.5, 0.3333, 0.1939], ["C", 0.6667, 0.6667, 0.1939], ["C", 0.8333, 0.0, 0.1939], ["C", 0.6667, 0.1667, 0.1939], ["C", 0.8333, 0.5, 0.1939], ["C", 0.0, 0.8333, 0.1939], ["C", 0.0, 0.3333, 0.1939], ["H", 0.1667, 0.6667, 0.2133], ["H", 0.3333, 0.0, 0.2133], ["H", 0.1667, 0.1667, 0.2133], ["H", 0.3333, 0.5, 0.2133], ["H", 0.5, 0.8333, 0.2133], ["H", 0.5, 0.3333, 0.2133], ["H", 0.6667, 0.6667, 0.2133], ["H", 0.8333, 0.0, 0.2133], ["H", 0.6667, 0.1667, 0.2133], ["H", 0.8333, 0.5, 0.2133], ["H", 0.0, 0.8333, 0.2133], ["H", 0.0, 0.3333, 0.2133], ["O", 0.8247, 0.1831, 0.5267], ["O", 0.231, 0.8119, 0.7016], ["O", 0.8515, 0.2827, 0.6815], ["O", 0.1994, 0.3498, 0.5269], ["O", 0.1119, 0.3723, 0.7394], ["O", 0.1666, 0.3524, 0.9688], ["Sr", 0.6581, 0.2914, 0.5372], ["Sr", 0.9085, 0.4473, 0.8892], ["O", 0.9925, 0.1487, 0.5773], ["O", 0.8352, 0.0549, 0.7869], ["O", 0.4222, 0.7245, 0.7388], ["O", 0.84, 0.6712, 0.9706], ["Sr", 0.8174, 0.9273, 0.8233], ["O", 0.5585, 0.91, 0.6736], ["O", 0.305, 0.662, 0.9692], ["O", 0.1271, 0.5819, 0.5796], ["O", 0.9367, 0.5787, 0.9238], ["Sr", 0.1776, 0.189, 0.9416], ["O", 0.2085, 0.3016, 0.6373], ["Sr", 0.0153, 0.1096, 0.7503], ["Sr", 0.7115, 0.0191, 0.5605], ["Sr", 0.6448, 0.7859, 0.8902], ["O", 0.3893, 0.2136, 0.5261], ["Ca", 0.5105, 0.7223, 0.7002], ["Sr", 0.634, 0.5781, 0.6017], ["Sr", 0.1122, 0.7513, 0.6107], ["O", 0.1608, 0.833, 0.9691], ["Sr", 0.285, 0.7758, 0.6621], ["O", 0.6546, 0.8168, 0.5284], ["O", 0.7145, 0.9794, 0.8553], ["Ca", 0.2746, 0.3101, 0.7116], ["O", 0.508, 0.4833, 0.9698], ["O", 0.0753, 0.5287, 0.6383], ["Sr", 0.196, 0.074, 0.6546], ["O", 0.6795, 0.4417, 0.6357], ["O", 0.1614, 0.0658, 0.7221], ["O", 0.4741, 0.6275, 0.6277], ["O", 0.0314, 0.7891, 0.6576], ["O", 0.4279, 0.258, 0.686], ["Sr", 0.4806, 0.333, 0.8875], ["Sr", 0.3371, 0.5018, 0.7622], ["Ca", 0.1878, 0.6077, 0.7195], ["O", 0.8806, 0.6466, 0.5891], ["O", 0.6858, 0.3414, 0.9699], ["Sr", 0.3818, 0.0554, 0.7139], ["Sr", 0.8892, 0.522, 0.6655], ["Ca", 0.0909, 0.3698, 0.6633], ["O", 0.647, 0.807, 0.9695], ["O", 0.9933, 0.0053, 0.968], ["O", 0.0407, 0.1256, 0.8355], ["O", 0.3682, 0.9971, 0.6379], ["Sr", 0.3156, 0.8258, 0.5562], ["Sr", 0.461, 0.4581, 0.6572], ["O", 0.784, 0.6114, 0.5269], ["Sr", 0.6418, 0.4583, 0.7133], ["Sr", 0.9422, 0.8956, 0.5729], ["O", 0.8433, 0.1906, 0.9699], ["Sr", 0.939, 0.1292, 0.6194], ["O", 0.786, 0.8685, 0.6084], ["Sr", 0.4597, 0.5593, 0.542], ["O", 0.5134, 0.0167, 0.5277], ["O", 0.232, 0.2719, 0.7887], ["O", 0.5635, 0.5495, 0.908], ["Sr", 0.4565, 0.6175, 0.9431], ["O", 0.5231, 0.8376, 0.9193], ["Ca", 0.2683, 0.4888, 0.6078], ["Sr", 0.8549, 0.3054, 0.7257], ["Sr", 0.0228, 0.2665, 0.804], ["O", 0.6672, 0.6478, 0.6869], ["Sr", 0.5763, 0.8843, 0.6236], ["O", 0.0091, 0.006, 0.529], ["O", 0.4993, 0.9174, 0.5853], ["O", 0.9879, 0.302, 0.9097], ["Sr", 0.0288, 0.3583, 0.5552], ["O", 0.8044, 0.0445, 0.7266], ["Ca", 0.2619, 0.1781, 0.8224], ["O", 0.3247, 0.1633, 0.9707], ["O", 0.4483, 0.1551, 0.814], ["Sr", 0.2225, 0.183, 0.5588], ["O", 0.2856, 0.5169, 0.6891], ["O", 0.1398, 0.8112, 0.5273], ["Sr", 0.6986, 0.5135, 0.9411], ["O", 0.5027, 0.001, 0.9691], ["Sr", 0.9942, 0.4145, 0.9491], ["Sr", 0.0092, 0.8123, 0.7035], ["Sr", 0.8087, 0.7876, 0.6497], ["O", 0.4478, 0.3997, 0.7406], ["O", 0.3621, 0.1633, 0.9175], ["Sr", 0.6202, 0.968, 0.7552], ["O", 0.4003, 0.4366, 0.5783], ["Sr", 0.9865, 0.8227, 0.9397], ["O", 0.9648, 0.4817, 0.5252], ["O", 0.9491, 0.035, 0.6616], ["Sr", 0.4713, 0.1094, 0.5988], ["O", 0.6748, 0.3077, 0.8723], ["O", 0.7333, 0.1684, 0.6241], ["Sr", 0.755, 0.9977, 0.9422], ["O", 0.3285, 0.6635, 0.5262], ["O", 0.2019, 0.9655, 0.5819], ["O", 0.8822, 0.9351, 0.9093], ["O", 0.9116, 0.552, 0.7131], ["Ca", 0.7925, 0.0484, 0.686], ["Sr", 0.3305, 0.8401, 0.9405], ["Sr", 0.9497, 0.1196, 0.8804], ["O", 0.5865, 0.1728, 0.7429], ["Ca", 0.9709, 0.6329, 0.553], ["O", 0.7211, 0.2786, 0.5744], ["Sr", 0.6014, 0.177, 0.6576], ["Ca", 0.4962, 0.1766, 0.9492], ["Sr", 0.5922, 0.119, 0.8455], ["Sr", 0.4538, 0.2365, 0.7717], ["Ca", 0.8328, 0.4021, 0.6076]]}, "structure_after_r2scan": {"lattice_angstrom": [[9.228, 5.328, 0.0], [-9.228, 5.328, 0.0], [0.0, 0.0, 55.188]], "sites_fractional": [["Si", 0.9991, 0.4957, 0.4972], ["Si", 0.1602, 0.8286, 0.4991], ["Si", 0.9991, 0.9971, 0.5009], ["Si", 0.1743, 0.3299, 0.4978], ["Si", 0.3313, 0.6672, 0.4973], ["Si", 0.3394, 0.1671, 0.4983], ["Si", 0.5013, 0.5012, 0.4871], ["Si", 0.6637, 0.8323, 0.4984], ["Si", 0.4983, 0.9971, 0.4983], ["Si", 0.6704, 0.3345, 0.4865], ["Si", 0.8244, 0.6571, 0.4988], ["Si", 0.8377, 0.1696, 0.4984], ["C", 0.1643, 0.6647, 0.4858], ["C", 0.3317, 0.9973, 0.4867], ["C", 0.1691, 0.1623, 0.4866], ["C", 0.3335, 0.4998, 0.4846], ["C", 0.4993, 0.8329, 0.4857], ["C", 0.5008, 0.3328, 0.4834], ["C", 0.6678, 0.6681, 0.4848], ["C", 0.833, 0.9997, 0.4871], ["C", 0.6669, 0.1651, 0.4853], ["C", 0.836, 0.5011, 0.4841], ["C", 0.9933, 0.8281, 0.4873], ["C", 0.0054, 0.3321, 0.4861], ["Si", 0.1666, 0.6669, 0.4517], ["Si", 0.3312, 0.998, 0.4521], ["Si", 0.1655, 0.1638, 0.4521], ["Si", 0.3321, 0.5005, 0.4501], ["Si", 0.4993, 0.8337, 0.4517], ["Si", 0.4985, 0.3319, 0.4488], ["Si", 0.6684, 0.6692, 0.4502], ["Si", 0.834, 0.0004, 0.4524], ["Si", 0.667, 0.1646, 0.4504], ["Si", 0.836, 0.5021, 0.4499], ["Si", 0.9988, 0.8328, 0.4525], ["Si", 0.0016, 0.3323, 0.4517], ["C", 0.1667, 0.5, 0.4396], ["C", 0.3333, 0.8333, 0.4396], ["C", 0.1667, 1.0, 0.4396], ["C", 0.3333, 0.3333, 0.4396], ["C", 0.5, 0.6667, 0.4396], ["C", 0.5, 0.1667, 0.4396], ["C", 0.6667, 0.5, 0.4396], ["C", 0.8333, 0.8333, 0.4396], ["C", 0.6667, 1.0, 0.4396], ["C", 0.8333, 0.3333, 0.4396], ["C", 0.0, 0.6667, 0.4396], ["C", 0.0, 0.1667, 0.4396], ["Si", 0.1667, 0.5, 0.4053], ["Si", 0.3333, 0.8333, 0.4053], ["Si", 0.1667, 1.0, 0.4053], ["Si", 0.3333, 0.3333, 0.4053], ["Si", 0.5, 0.6667, 0.4053], ["Si", 0.5, 0.1667, 0.4053], ["Si", 0.6667, 0.5, 0.4053], ["Si", 0.8333, 0.8333, 0.4053], ["Si", 0.6667, 1.0, 0.4053], ["Si", 0.8333, 0.3333, 0.4053], ["Si", 0.0, 0.6667, 0.4053], ["Si", 0.0, 0.1667, 0.4053], ["C", 0.1667, 0.6667, 0.3939], ["C", 0.3333, 0.0, 0.3939], ["C", 0.1667, 0.1667, 0.3939], ["C", 0.3333, 0.5, 0.3939], ["C", 0.5, 0.8333, 0.3939], ["C", 0.5, 0.3333, 0.3939], ["C", 0.6667, 0.6667, 0.3939], ["C", 0.8333, 0.0, 0.3939], ["C", 0.6667, 0.1667, 0.3939], ["C", 0.8333, 0.5, 0.3939], ["C", 0.0, 0.8333, 0.3939], ["C", 0.0, 0.3333, 0.3939], ["Si", 0.1667, 0.6667, 0.3597], ["Si", 0.3333, 0.0, 0.3597], ["Si", 0.1667, 0.1667, 0.3597], ["Si", 0.3333, 0.5, 0.3597], ["Si", 0.5, 0.8333, 0.3597], ["Si", 0.5, 0.3333, 0.3597], ["Si", 0.6667, 0.6667, 0.3597], ["Si", 0.8333, 0.0, 0.3597], ["Si", 0.6667, 0.1667, 0.3597], ["Si", 0.8333, 0.5, 0.3597], ["Si", 0.0, 0.8333, 0.3597], ["Si", 0.0, 0.3333, 0.3597], ["C", 1.0, 0.5, 0.3484], ["C", 0.1667, 0.8333, 0.3484], ["C", 0.0, 0.0, 0.3484], ["C", 0.1667, 0.3333, 0.3484], ["C", 0.3333, 0.6667, 0.3484], ["C", 0.3333, 0.1667, 0.3484], ["C", 0.5, 0.5, 0.3484], ["C", 0.6667, 0.8333, 0.3484], ["C", 0.5, 1.0, 0.3484], ["C", 0.6667, 0.3333, 0.3484], ["C", 0.8333, 0.6667, 0.3484], ["C", 0.8333, 0.1667, 0.3484], ["Si", 1.0, 0.5, 0.3141], ["Si", 0.1667, 0.8333, 0.3141], ["Si", 0.0, 0.0, 0.3141], ["Si", 0.1667, 0.3333, 0.3141], ["Si", 0.3333, 0.6667, 0.3141], ["Si", 0.3333, 0.1667, 0.3141], ["Si", 0.5, 0.5, 0.3141], ["Si", 0.6667, 0.8333, 0.3141], ["Si", 0.5, 1.0, 0.3141], ["Si", 0.6667, 0.3333, 0.3141], ["Si", 0.8333, 0.6667, 0.3141], ["Si", 0.8333, 0.1667, 0.3141], ["C", 0.1667, 0.6667, 0.3026], ["C", 0.3333, 0.0, 0.3026], ["C", 0.1667, 0.1667, 0.3026], ["C", 0.3333, 0.5, 0.3026], ["C", 0.5, 0.8333, 0.3026], ["C", 0.5, 0.3333, 0.3026], ["C", 0.6667, 0.6667, 0.3026], ["C", 0.8333, 0.0, 0.3026], ["C", 0.6667, 0.1667, 0.3026], ["C", 0.8333, 0.5, 0.3026], ["C", 0.0, 0.8333, 0.3026], ["C", 0.0, 0.3333, 0.3026], ["H", 0.1667, 0.6667, 0.2833], ["H", 0.3333, 0.0, 0.2833], ["H", 0.1667, 0.1667, 0.2833], ["H", 0.3333, 0.5, 0.2833], ["H", 0.5, 0.8333, 0.2833], ["H", 0.5, 0.3333, 0.2833], ["H", 0.6667, 0.6667, 0.2833], ["H", 0.8333, 0.0, 0.2833], ["H", 0.6667, 0.1667, 0.2833], ["H", 0.8333, 0.5, 0.2833], ["H", 0.0, 0.8333, 0.2833], ["H", 0.0, 0.3333, 0.2833], ["Si", 0.9994, 0.5023, 0.0082], ["Si", 0.1647, 0.8368, 0.9988], ["Si", 0.9971, 0.0021, 0.998], ["Si", 0.1713, 0.3381, 0.9988], ["Si", 0.3298, 0.6648, 0.9988], ["Si", 0.33, 0.1653, 0.0], ["Si", 0.5029, 0.4961, 0.999], ["Si", 0.6609, 0.8263, 0.9988], ["Si", 0.5001, 0.9993, 0.9991], ["Si", 0.6678, 0.332, 0.9995], ["Si", 0.8347, 0.672, 0.9998], ["Si", 0.8319, 0.1688, 0.9991], ["C", 0.1666, 0.6698, 0.0115], ["C", 0.3327, 0.999, 0.0111], ["C", 0.1637, 0.1681, 0.0108], ["C", 0.3362, 0.5017, 0.0107], ["C", 0.4964, 0.8312, 0.0107], ["C", 0.5003, 0.3304, 0.0113], ["C", 0.6661, 0.6646, 0.0114], ["C", 0.8294, 0.9991, 0.0101], ["C", 0.6662, 0.1661, 0.0113], ["C", 0.8315, 0.5014, 0.0117], ["C", 0.0004, 0.8374, 0.011], ["C", 0.0013, 0.3347, 0.0114], ["Si", 0.1679, 0.6685, 0.0462], ["Si", 0.3332, 0.0, 0.0451], ["Si", 0.1662, 0.1669, 0.045], ["Si", 0.3348, 0.5005, 0.0449], ["Si", 0.4997, 0.8327, 0.0449], ["Si", 0.4999, 0.3324, 0.0452], ["Si", 0.6665, 0.6668, 0.0452], ["Si", 0.8321, 0.9992, 0.0447], ["Si", 0.6656, 0.1656, 0.0452], ["Si", 0.8318, 0.5001, 0.0464], ["Si", 0.0003, 0.8353, 0.0451], ["Si", 0.0004, 0.3325, 0.0462], ["C", 0.1667, 0.5, 0.0569], ["C", 0.3333, 0.8333, 0.0569], ["C", 0.1667, 1.0, 0.0569], ["C", 0.3333, 0.3333, 0.0569], ["C", 0.5, 0.6667, 0.0569], ["C", 0.5, 0.1667, 0.0569], ["C", 0.6667, 0.5, 0.0569], ["C", 0.8333, 0.8333, 0.0569], ["C", 0.6667, 1.0, 0.0569], ["C", 0.8333, 0.3333, 0.0569], ["C", 0.0, 0.6667, 0.0569], ["C", 0.0, 0.1667, 0.0569], ["Si", 0.1667, 0.5, 0.0912], ["Si", 0.3333, 0.8333, 0.0912], ["Si", 0.1667, 1.0, 0.0912], ["Si", 0.3333, 0.3333, 0.0912], ["Si", 0.5, 0.6667, 0.0912], ["Si", 0.5, 0.1667, 0.0912], ["Si", 0.6667, 0.5, 0.0912], ["Si", 0.8333, 0.8333, 0.0912], ["Si", 0.6667, 1.0, 0.0912], ["Si", 0.8333, 0.3333, 0.0912], ["Si", 0.0, 0.6667, 0.0912], ["Si", 0.0, 0.1667, 0.0912], ["C", 0.1667, 0.6667, 0.1027], ["C", 0.3333, 0.0, 0.1027], ["C", 0.1667, 0.1667, 0.1027], ["C", 0.3333, 0.5, 0.1027], ["C", 0.5, 0.8333, 0.1027], ["C", 0.5, 0.3333, 0.1027], ["C", 0.6667, 0.6667, 0.1027], ["C", 0.8333, 0.0, 0.1027], ["C", 0.6667, 0.1667, 0.1027], ["C", 0.8333, 0.5, 0.1027], ["C", 0.0, 0.8333, 0.1027], ["C", 0.0, 0.3333, 0.1027], ["Si", 0.1667, 0.6667, 0.1369], ["Si", 0.3333, 0.0, 0.1369], ["Si", 0.1667, 0.1667, 0.1369], ["Si", 0.3333, 0.5, 0.1369], ["Si", 0.5, 0.8333, 0.1369], ["Si", 0.5, 0.3333, 0.1369], ["Si", 0.6667, 0.6667, 0.1369], ["Si", 0.8333, 0.0, 0.1369], ["Si", 0.6667, 0.1667, 0.1369], ["Si", 0.8333, 0.5, 0.1369], ["Si", 0.0, 0.8333, 0.1369], ["Si", 0.0, 0.3333, 0.1369], ["C", 1.0, 0.5, 0.1482], ["C", 0.1667, 0.8333, 0.1482], ["C", 0.0, 0.0, 0.1482], ["C", 0.1667, 0.3333, 0.1482], ["C", 0.3333, 0.6667, 0.1482], ["C", 0.3333, 0.1667, 0.1482], ["C", 0.5, 0.5, 0.1482], ["C", 0.6667, 0.8333, 0.1482], ["C", 0.5, 1.0, 0.1482], ["C", 0.6667, 0.3333, 0.1482], ["C", 0.8333, 0.6667, 0.1482], ["C", 0.8333, 0.1667, 0.1482], ["Si", 1.0, 0.5, 0.1825], ["Si", 0.1667, 0.8333, 0.1825], ["Si", 0.0, 0.0, 0.1825], ["Si", 0.1667, 0.3333, 0.1825], ["Si", 0.3333, 0.6667, 0.1825], ["Si", 0.3333, 0.1667, 0.1825], ["Si", 0.5, 0.5, 0.1825], ["Si", 0.6667, 0.8333, 0.1825], ["Si", 0.5, 1.0, 0.1825], ["Si", 0.6667, 0.3333, 0.1825], ["Si", 0.8333, 0.6667, 0.1825], ["Si", 0.8333, 0.1667, 0.1825], ["C", 0.1667, 0.6667, 0.1939], ["C", 0.3333, 0.0, 0.1939], ["C", 0.1667, 0.1667, 0.1939], ["C", 0.3333, 0.5, 0.1939], ["C", 0.5, 0.8333, 0.1939], ["C", 0.5, 0.3333, 0.1939], ["C", 0.6667, 0.6667, 0.1939], ["C", 0.8333, 0.0, 0.1939], ["C", 0.6667, 0.1667, 0.1939], ["C", 0.8333, 0.5, 0.1939], ["C", 0.0, 0.8333, 0.1939], ["C", 0.0, 0.3333, 0.1939], ["H", 0.1667, 0.6667, 0.2133], ["H", 0.3333, 0.0, 0.2133], ["H", 0.1667, 0.1667, 0.2133], ["H", 0.3333, 0.5, 0.2133], ["H", 0.5, 0.8333, 0.2133], ["H", 0.5, 0.3333, 0.2133], ["H", 0.6667, 0.6667, 0.2133], ["H", 0.8333, 0.0, 0.2133], ["H", 0.6667, 0.1667, 0.2133], ["H", 0.8333, 0.5, 0.2133], ["H", 0.0, 0.8333, 0.2133], ["H", 0.0, 0.3333, 0.2133], ["O", 0.8303, 0.1858, 0.5274], ["O", 0.2705, 0.7798, 0.7022], ["O", 0.901, 0.2641, 0.6816], ["O", 0.2127, 0.3458, 0.5264], ["O", 0.1216, 0.371, 0.7518], ["O", 0.1686, 0.3513, 0.9695], ["Sr", 0.6537, 0.2753, 0.539], ["Sr", 0.9238, 0.4515, 0.8909], ["O", 0.0162, 0.1632, 0.5784], ["O", 0.8861, 0.0406, 0.7861], ["O", 0.4687, 0.7135, 0.7406], ["O", 0.8412, 0.6716, 0.9709], ["Sr", 0.873, 0.9519, 0.8256], ["O", 0.5872, 0.9213, 0.6808], ["O", 0.3054, 0.6583, 0.9695], ["O", 0.1296, 0.5884, 0.5774], ["O", 0.9449, 0.5815, 0.9247], ["Sr", 0.1753, 0.1897, 0.9422], ["O", 0.2657, 0.295, 0.6394], ["Sr", 0.0727, 0.0992, 0.751], ["Sr", 0.747, 0.9978, 0.5563], ["Sr", 0.663, 0.7967, 0.8911], ["O", 0.3949, 0.2096, 0.526], ["Ca", 0.533, 0.7054, 0.7013], ["Sr", 0.6466, 0.537, 0.598], ["Sr", 0.1349, 0.7349, 0.6102], ["O", 0.1634, 0.8311, 0.9696], ["Sr", 0.3207, 0.7639, 0.6615], ["O", 0.6526, 0.8072, 0.5272], ["O", 0.7485, 0.9903, 0.8559], ["Ca", 0.3477, 0.2764, 0.7105], ["O", 0.5098, 0.4834, 0.9699], ["O", 0.1395, 0.5163, 0.6404], ["Sr", 0.2169, 0.0467, 0.6446], ["O", 0.7348, 0.4549, 0.6379], ["O", 0.2324, 0.0494, 0.7256], ["O", 0.5214, 0.619, 0.6287], ["O", 0.0752, 0.7728, 0.6569], ["O", 0.5122, 0.2581, 0.6881], ["Sr", 0.4961, 0.3415, 0.8877], ["Sr", 0.3834, 0.4858, 0.7613], ["Ca", 0.2132, 0.5825, 0.7225], ["O", 0.905, 0.6603, 0.5906], ["O", 0.6845, 0.3398, 0.9701], ["Sr", 0.457, 0.0204, 0.7116], ["Sr", 0.9432, 0.5052, 0.6662], ["Ca", 0.1413, 0.3472, 0.6666], ["O", 0.645, 0.8059, 0.9697], ["O", 0.9922, 0.0042, 0.9684], ["O", 0.089, 0.1591, 0.8359], ["O", 0.4113, 0.9827, 0.6385], ["Sr", 0.3334, 0.8219, 0.5549], ["Sr", 0.518, 0.4486, 0.658], ["O", 0.7832, 0.6108, 0.527], ["Sr", 0.6992, 0.4709, 0.7137], ["Sr", 0.9762, 0.9049, 0.5766], ["O", 0.8463, 0.193, 0.9702], ["Sr", 0.9608, 0.1355, 0.6205], ["O", 0.8231, 0.8852, 0.6094], ["Sr", 0.4735, 0.5558, 0.5407], ["O", 0.5169, 0.0117, 0.5273], ["O", 0.2695, 0.2539, 0.7859], ["O", 0.5763, 0.558, 0.9077], ["Sr", 0.4598, 0.6175, 0.9434], ["O", 0.5296, 0.8409, 0.9189], ["Ca", 0.3022, 0.4743, 0.6124], ["Sr", 0.8888, 0.2848, 0.7269], ["Sr", 0.0626, 0.2766, 0.7963], ["O", 0.7003, 0.6494, 0.6871], ["Sr", 0.6034, 0.8728, 0.62], ["O", 0.0015, 0.002, 0.53], ["O", 0.5346, 0.9156, 0.582], ["O", 0.0102, 0.3125, 0.9108], ["Sr", 0.0616, 0.374, 0.5539], ["O", 0.868, 0.0389, 0.7269], ["Ca", 0.2946, 0.1804, 0.8209], ["O", 0.3219, 0.1605, 0.9709], ["O", 0.4731, 0.1421, 0.8146], ["Sr", 0.2426, 0.1915, 0.5597], ["O", 0.3159, 0.4754, 0.6955], ["O", 0.1493, 0.8175, 0.5282], ["Sr", 0.7028, 0.5135, 0.942], ["O", 0.5046, 0.0027, 0.9694], ["Sr", 0.0047, 0.4215, 0.9512], ["Sr", 0.069, 0.8116, 0.7024], ["Sr", 0.8402, 0.7624, 0.6467], ["O", 0.5008, 0.3831, 0.7415], ["O", 0.368, 0.1751, 0.9172], ["Sr", 0.6791, 0.9483, 0.7558], ["O", 0.4028, 0.4384, 0.5778], ["Sr", 0.9923, 0.824, 0.9409], ["O", 0.9682, 0.4813, 0.5258], ["O", 0.9864, 0.0185, 0.6601], ["Sr", 0.497, 0.0984, 0.5993], ["O", 0.6917, 0.3152, 0.8726], ["O", 0.7533, 0.1673, 0.6215], ["Sr", 0.761, 0.9985, 0.9436], ["O", 0.3293, 0.6528, 0.5262], ["O", 0.2236, 0.9774, 0.589], ["O", 0.8977, 0.9454, 0.9105], ["O", 0.9574, 0.5415, 0.7132], ["Ca", 0.834, 0.0257, 0.6869], ["Sr", 0.3351, 0.8384, 0.9418], ["Sr", 0.9778, 0.1326, 0.8822], ["O", 0.6327, 0.1401, 0.7447], ["Ca", 0.9729, 0.6357, 0.5522], ["O", 0.6743, 0.3252, 0.5793], ["Sr", 0.6402, 0.1625, 0.6589], ["Ca", 0.494, 0.1776, 0.9498], ["Sr", 0.6145, 0.1185, 0.8476], ["Sr", 0.4763, 0.1947, 0.7693], ["Ca", 0.8439, 0.397, 0.6069]]}, "definitions": "The barrier for holes is the channel's valence edge less the insulator's, and that for electrons is the insulator's conduction edge less the channel's. By our own rule, the glass's valence edge passes over one filled level for every 20 anions, which in oxides usually puts it 0.2 to 0.7 eV under the highest, and with nitrogen can put it further. Its conduction edge passes over up to as many empty levels that are spread over fewer than ten atoms.", "run_times": ["r²SCAN and HSE06 on the channel's crystal (8 atoms): 8 s on 16 vCPUs (Intel Xeon).", "melt, quench and vibrations of the glass with PET-MAD, 6 runs (100 atoms): 1,116 to 1,822 s each on 4 vCPUs (AMD EPYC).", "r²SCAN relaxation of the glass in the DFT code, 6 runs (100 atoms): 267 to 800 s each on 16 vCPUs (Intel Xeon).", "levels of the glass in the DFT code, once with HSE06 and twice with dielectric-dependent PBE0, 6 runs (100 atoms): 283 to 463 s each on 16 vCPUs (AMD EPYC, Intel Xeon).", "melt and quench of the insulator on the channel with PET-MAD, 10 runs (280 atoms): 740 to 1,769 s each on 16 vCPUs (AMD EPYC, Intel Xeon).", "r²SCAN relaxation of the stack in the DFT code, 10 runs (376 atoms): 290 to 1,517 s each on 16 vCPUs (AMD EPYC, Intel Xeon)."]}